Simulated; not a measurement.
{"property": "binding of a point defect to a dislocation", "host": "SiC", "host_structure": "4H", "dislocation": "threading edge (a-type) dislocation", "burgers_vector": "1/3⟨11-20⟩, 3.08 Å long", "line": "[0001]", "glide_plane": "{1-100}", "form": "a bonding from a further search", "defect": "Be in place of Si", "series": ["Substitutes for Si, and its vacancy, at the threading edge (a-type) dislocation in 4H-SiC, by defect", "Be in place of Si at the dislocations of 4H-SiC, by dislocation"], "definition": "The defect's energy in the perfect crystal less that at its best place found at the core, each over the same cell without it, so that a positive value means attraction. The defect is defined by the atoms added and removed, and may take any shape. The main value has the Fermi level at the middle of each method's own gap, and on each side the charge that HSE06 makes stable there, among those found. The cores' own bands keep their filling.", "cell": "A periodic cell of 480 atoms, 10.1 Å long along the line, has two straight dislocations of opposite sign. Each lies 14 Å from the nearest other, and the cell was strained to cancel its mean stress, except along the line. One dislocation takes the defect.", "method": "Plane-wave PAW DFT in our DFT code, at 0 K, with no vibrations or spin–orbit coupling. Every run has a cutoff of 330 eV (the middle of its fade, and below the program's default for many elements) and Gaussian smearing of 0.01 eV. r²SCAN relaxed the structures, at its own lattice. The values in HSE06 and a dielectric-dependent r²SCAN hybrid (15.1% exact exchange, which is 1/ε∞ in r²SCAN) are single points on those. Each supercell's energy follows our DFT code's search for lower electronic states, magnetic ones included. The reference is a perfect supercell of 480 atoms with the same length along the line. Forces are under 0.02 eV/Å, at the k-point (¼, ¼, ¼). Charged cells have Kumagai and Oba's correction, with r²SCAN's static permittivity (a mean of 10.0), and the two cells are aligned by the potential at the atoms farthest from the cores. A charge counts only where our own test finds its carriers bound to the defect, and not spread through the cell or along a core. A carrier that only a hybrid's own relaxation would trap is missed.", "search": "At the core the learned potential PET-MAD made 74 relaxations, from unlike sites and from random leaps. At each charge of the main search another learned potential relaxed 54 starts. DFT relaxed 16 structures: the lowest of those and some sites picked for their strain or bonding, and at other charges its own lowest and some with a bond opened. The perfect crystal was searched likewise, with 12 in DFT.", "known_errors": "This kind of calculation missed its small check against measurements. In Si, r²SCAN binds neutral O 44% and neutral B 90% more strongly than measured, and neutral Au 53% more weakly, though measurements average over sites. A weaker check of sites, mostly against images of nitride alloys, passed with 9 of 10: in eight cases in GaN, AlN and diamond (four from one experiment) r²SCAN puts the solute on the observed side of the core, as its size alone would, and in GaN it picks the dislocation that gathers more Al, but not the one that gathers more Mg. Binding energies in other hosts, and the charge levels, are unchecked. In 15 repeats, a cell with 1.8 times the atoms changed r²SCAN's binding by 0.025 eV (3%) on average, and by up to 0.08 eV (20%) for a charged dopant in GaAs. In 5, a longer line changed it by 0.016 eV (1%) on average. In 29 random cases, two searches from different seeds, one twice as wide and neither with exchanges of atoms, gave main values within 0.05 eV in 25. For a vacancy and an interstitial in SiC they differed by 0.6 and 0.7 eV (19 and 66%). In 6 cases the energy at some charge differed by over 0.1 eV, so the other charges and the levels are less sure. On 67 bindings in 14 semiconductors, r²SCAN in VASP differed by 0.024 eV (2%) on average, and at most by 0.18 eV (43%), for Cu in InP. That leaves out five in which VASP ended in another spin state, and those in which it gave no value. In 58 tests of r²SCAN, PBEsol and RPBE on small cells, these settings gave forces within 0.5% of those at 600 eV with the default cores.", "doubts": ["Some of these results are doubtful; see the notes after them."], "charge": {"at_the_core": -1, "in_the_perfect_crystal": -2}, "binding_energy_eV": {"r²SCAN": 2.16, "HSE06": 2.22, "dielectric-dependent r²SCAN hybrid": 2.34}, "agreement": "All find attraction. They span 0.18 eV, or 8% of their mean size.", "by_charge": {"+2": {"r²SCAN at the core": "changes the other dislocation's bonds, probably by passing carriers to it", "r²SCAN in the perfect crystal": "not calculated"}, "+1": {"r²SCAN at the core": "not calculated", "r²SCAN in the perfect crystal": "leaves holes in a band"}, "0": {"r²SCAN at the core": "3 C at 1.73–1.80 Å, 0.0 μB", "r²SCAN in the perfect crystal": "4 C at 1.80–2.20 Å, 2.0 μB", "binding_eV": {"r²SCAN": 3.07, "HSE06": 3.27}}, "−1": {"r²SCAN at the core": "3 C at 1.74–1.80 Å, 1.0 μB", "r²SCAN in the perfect crystal": "3 C at 1.82 Å, 1.0 μB", "binding_eV": {"r²SCAN": 2.66, "HSE06": 2.67}}, "−2": {"r²SCAN at the core": "3 C at 1.74–1.80 Å, 0.0 μB", "r²SCAN in the perfect crystal": "4 C at 1.90–1.91 Å, 0.0 μB", "binding_eV": {"r²SCAN": 2.08, "HSE06": 2.13}}}, "charge_levels": {"about": "Transitions between the charges that count, in eV above the perfect crystal's valence edge, so with no shallow, hydrogen-like ones. HSE06 has only the charges that r²SCAN makes stable, or nearly so, in or near its gap, at the core or in the crystal. The core's are given only within the window in which the clean core stays neutral, as judged by the clean array's bands and by opening or forming a bond to trap two carriers, with like trials of one. Here it's narrowed by a deeper trap, which separate runs found by relaxing a guest's charged form without the guest.", "r²SCAN": {"crystal's_gap": 2.61, "in_the_perfect_crystal": {"0/−1": 0.14, "−1/−2": 0.81}, "window": [0.69, 1.22], "at_the_core": "none found", "binding_eV_with_the_Fermi_level_at_the_window's_ends": [2.66, 2.25]}, "HSE06": {"crystal's_gap": 3.14, "in_the_perfect_crystal": {"0/−1": 0.26, "−1/−2": 1.13}, "window": [0.97, 1.71], "at_the_core": {"−1/−2": 1.67}, "binding_eV_with_the_Fermi_level_at_the_window's_ends": [2.67, 2.13]}}, "by_place": {"about": "r²SCAN's binding at each unlike place that it relaxed, with the charge 0 there and in the perfect crystal. It leaves out 1 where the defect didn't hold that charge or the other dislocation changed, which may be lower. The crystal has hexagonal and cubic sites, and the reference is the lower, so a place of the other sort includes their difference.", "columns": ["x from the core's middle (Å)", "y", "the clean site's volume (% over the crystal's)", "nearest atoms", "binding (eV)"], "rows": [[-2.3, 0.2, 27.3, "3 C at 1.73–1.80 Å, with 0 μB, for 2 in the crystal", 3.07], [0.4, 2.2, 14.7, "3 C at 1.70–1.77 Å, with 0 μB, for 2 in the crystal", 2.82], [1.2, -1.0, 36.3, "3 C at 1.79–1.91 Å, with 0 μB, for 2 in the crystal", 2.73], [-1.0, 1.3, 11.0, "3 C at 1.71–1.80 Å, with 0 μB, for 2 in the crystal", 2.61], [1.8, 1.2, 13.6, "3 C at 1.71–1.80 Å, with 0 μB, for 2 in the crystal", 2.34], [-1.2, 2.7, -9.8, "4 C at 1.70–1.94 Å, with 0 μB, for 2 in the crystal", 1.47]]}, "structures_in_r²SCAN": {"about": "Of the main states. Atoms are given in Å from the guest, with z along the line, and at the core y normal to {1-100}. The crystal's nearest neighbours are 1.89 Å apart. A Löwdin charge depends on its basis, and suits only a comparison of the two places.", "clean_core": {"period_ang": 10.08, "in_10.08_ang_of_line": {"rings_of_3_4_5_or_7_atoms": {"4": 1, "5": 2, "7": 2}, "atoms_without_their_four_usual_neighbours": {"C bonded to 1 C and 3 Si": 2, "C bonded to 3 Si": 3, "Si bonded to 3 C": 3, "Si bonded to 3 C and 1 Si": 2}}, "shortest_and_longest_bonds_ang": {"Si–C": [1.74, 2.07], "Si–Si": [2.21, 2.21], "C–C": [1.63, 1.63]}, "least_and_greatest_bond_angle_deg": [81, 135]}, "at_the_core": {"ang_from_the_core's_middle": 2.3, "side": "level with its middle", "clean_site's_Voronoi_volume_percent_over_the_crystal's": 27.3, "clean_site's_neighbours": {"C": 3}, "electron's_potential_energy_at_the_clean_site_over_the_far_atoms'_eV": -0.85, "nearest_atoms": "3 C at 1.74–1.80 Å", "ang_off_its_site": 0.18, "host_atoms_that_moved_over_0.3_bonds": 0, "Lowdin_charge_e": 1.51, "moment_added_to_the_cell_muB": 1.0, "charge_correction_eV": 0.08, "atoms": ["Be 0.00 0.00 0.00", "C -0.99 -1.22 -0.74", "C -0.22 1.60 -0.76", "C 0.38 -0.25 1.74", "Si -2.60 -0.35 -0.13", "Si -1.20 0.64 2.39", "Si 1.17 2.53 -0.12", "Si -1.69 2.44 -0.13", "Si -0.89 -1.20 -2.58", "Si 1.57 0.92 2.36", "Si -0.55 -2.93 -0.11", "Si -0.15 1.61 -2.62", "C -2.62 -0.34 1.77", "Si 0.95 -1.95 2.39", "C 2.65 1.78 -0.81", "C 0.32 -0.05 -3.32", "C 1.23 2.63 1.74"]}, "in_the_perfect_crystal": {"nearest_atoms": "4 C at 1.90–1.91 Å", "ang_off_its_site": 0.01, "host_atoms_that_moved_over_0.3_bonds": 0, "Lowdin_charge_e": 1.51, "moment_added_to_the_cell_muB": 0.0, "charge_correction_eV": 0.33, "atoms": ["Be 0.00 0.00 0.00", "C 0.00 1.79 -0.64", "C 1.55 -0.90 -0.64", "C -1.55 -0.90 -0.64", "C 0.00 0.00 1.91", "Si -1.50 2.63 -0.02", "Si 1.50 2.63 -0.02", "Si 3.03 -0.02 -0.02", "Si -3.03 -0.02 -0.02", "Si -1.53 -2.62 -0.02", "Si 1.53 -2.62 -0.02", "Si 0.00 1.73 2.49", "Si -1.50 -0.87 2.49", "Si 1.50 -0.87 2.49", "Si -1.53 -0.88 -2.48", "Si 1.53 -0.88 -2.48", "Si 0.00 1.77 -2.48"]}}, "notes_on_the_results": {"doubts": ["In r²SCAN the clean cell would itself take up charge at that Fermi level, so the neutral line isn't the true reference there.", "The cell's two cores are bonded differently, and the defect's has more dangling bonds than the other, so a better rebuilt core would probably bind less."]}, "run_times": ["r²SCAN relaxation of the host alone in the dipole's cell, with a search for lower electronic states, in our DFT code (480 atoms): 604 s on 16 vCPUs (AMD EPYC).", "a search of a defect's sites and shapes, with the learned potential PET-MAD, 2 runs (480 atoms): 235 to 342 s each on 16 vCPUs (AMD EPYC).", "r²SCAN relaxation of the defect in the dipole's cell, with a search for lower electronic states, in our DFT code, 16 runs (480 atoms): 23 to 80 s each on one H100.", "relaxations with a learned potential, and not DFT, 9 runs (480 atoms): 5 to 17 s each on one shared H100.", "HSE06 single point of the defect in the dipole's cell, with a search for lower electronic states, in our DFT code, 3 runs (480 atoms): 25 to 56 s each on one H100.", "HSE06 single point of the host alone in the dipole's cell, with a search for lower electronic states, in our DFT code (480 atoms): 24 s on one H200.", "r²SCAN relaxation of carriers that the clean core traps, in the dipole's cell, with a search for lower electronic states, in our DFT code, 13 runs (480 atoms): 650 to 3,974 s each on 16 vCPUs (AMD EPYC, Intel Xeon).", "HSE06 single point of carriers that the clean core traps, in the dipole's cell, with a search for lower electronic states, in our DFT code, 2 runs (480 atoms): 26 to 27 s each on one H200.", "HSE06 single point of carriers that the clean core traps, in the dipole's cell, with a search for lower electronic states, in our DFT code, 4 runs (480 atoms): 965 to 1,802 s each on 16 vCPUs (AMD EPYC, AMD EPYC 9755, Intel Xeon).", "r²SCAN relaxation of the host after the guest has left, in the dipole's cell, with a search for lower electronic states, in our DFT code (480 atoms): 831 s on 16 vCPUs (Intel Xeon).", "dielectric-dependent r²SCAN hybrid single point of the defect in the dipole's cell, with a search for lower electronic states, in our DFT code (480 atoms): 41 s on one H100.", "dielectric-dependent r²SCAN hybrid single point of the host alone in the dipole's cell, with a search for lower electronic states, in our DFT code (480 atoms): 31 s on one H200.", "r²SCAN relaxation of the host alone in the perfect supercell, with a search for lower electronic states, in our DFT code (480 atoms): 204 s on 16 vCPUs (AMD EPYC).", "r²SCAN relaxation of the defect in the perfect supercell, with a search for lower electronic states, in our DFT code, 12 runs (480 atoms): 15 to 61 s each on one H100.", "HSE06 single point of the defect in the perfect supercell, with a search for lower electronic states, in our DFT code, 3 runs (480 atoms): 25 to 39 s each on one H100.", "HSE06 single point of the host alone in the perfect supercell, with a search for lower electronic states, in our DFT code (480 atoms): 27 s on one H100.", "dielectric-dependent r²SCAN hybrid single point of the defect in the perfect supercell, with a search for lower electronic states, in our DFT code (480 atoms): 31 s on one H100.", "dielectric-dependent r²SCAN hybrid single point of the host alone in the perfect supercell, with a search for lower electronic states, in our DFT code (480 atoms): 33 s on one H100."]}